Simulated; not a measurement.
{"formula": "GaGeO3", "space_group": "P-31m", "property": "surface energy and band edges", "of": {"face": "(0 0 0 1)", "termination": "Ge, with 3 O at 0.62 Å beneath it as cut"}, "method": {"name": "r²SCAN on a slab, with HSE06 for the band edges that are marked so", "program": "dft", "known_error": "In our tests on ten faces, ionisation energies were on average 0.4 eV off in HSE06 and 0.8 in r²SCAN, and up to 1.1 and 1.7 too low (MgO), and seven faces' affinities 0.3 and 0.4 eV off on average, and up to 0.9 and 1.2; the surface energy is untested."}, "notes": ["The band edges given are the crystal's own.", "Broken Ge–Ge bonds may be left dangling, and a face that rebonds can have a far lower energy and other band edges.", "The surface stress is rough: in our test on one face of a metal, it went from 0.8 to 1.9 N/m with the mesh and the thickness.", "The cut breaks 4.7 Ge–Ge (2.42 Å) bonds per nm², for the two new faces together.", "The slab is bare and stoichiometric. A learned potential (PET-OMat) chose its cut and starting positions, from which r²SCAN relaxed it, with its middle held. A reconstruction may have been missed.", "The remaining notes are on the crystal's structure and ground state.", "The gap in r²SCAN is typically 20 to 30% too narrow, by our tests."], "caution": "Some of these results are doubtful; see the notes after them.", "values": {"surface_energy_J_per_m2": 1.26, "ionisation_energy_eV": 6.54, "electron_affinity_eV": 3.55, "ionisation_energy_hse06_eV": 6.95, "electron_affinity_hse06_eV": 3.02, "work_function_eV": 5.41, "gap_at_face_eV": 0.0, "tensile_surface_stress_averaged_over_directions_N_per_m": -0.6, "outer_atoms_move_out_from_slab_middle_A": {"Ge": 0.04}}, "structure": {"cell": {"a": 4.956, "c": 5.845}, "sites": [["Ga", "2c", "1/3", "2/3", 0], ["Ge", "2e", 0, 0, 0.2933], ["O", "6k", 0.3378, 0, 0.1868]], "relaxed_in": "r²SCAN", "starting_structure": "a calculated one from the Alexandria database", "slab": {"atoms": 40, "thickness_A": 23.4, "surface_cell": {"a": 4.96, "b": 4.96, "gamma": 120.0}}}, "ground_state": {"method": "r²SCAN", "program": "dft", "energy_above_hull_meV_per_atom": 44, "magnetic_order": "none"}, "notes_on_the_results": {"notes": ["The face has states of its own at the Fermi level. Moments or a larger reconstruction could open a gap and lower the energy.", "HSE06 was run on a mesh that is coarse for a slab with no gap, so its band edges are less sure."]}, "run_times": {"this_property": ["The learned potential PET-OMat, first guess at the structure, which DFT may not use (10 atoms): 11 s on 4 vCPUs (Intel Xeon).", "The learned potential PET-OMat, screening and relaxations of candidate slabs, 3 runs (at most 128 atoms): from 68 s (1 face) to 5.2 min (14 faces) on 16 vCPUs, summing to 7.6 min.", "r²SCAN relaxation in a fixed cell, 2 runs (cell with vacuum): 21 s (30 atoms, 16 k-points, 6 steps) and 41 s (50 atoms, 12 k-points, 4 steps) on 4 vCPUs (AMD EPYC).", "r²SCAN relaxation in a fixed cell (30 atoms, 64 k-points, cell with vacuum, 3 steps): 3 s on one H100 GPU.", "r²SCAN relaxation in a fixed cell (30 atoms, 12 k-points, cell with vacuum, 5 steps): 20 s on 16 vCPUs (Intel Xeon).", "r²SCAN single point (30 atoms, 121 k-points, cell with vacuum): 8 s on 16 vCPUs (AMD EPYC).", "r²SCAN single point, 4 runs: from 6 s (10 atoms, 120 k-points) to 38 s (50 atoms, 20 k-points, cell with vacuum) on 4 vCPUs, summing to 80 s.", "r²SCAN relaxation in a fixed cell, 4 runs (cell with vacuum): from 14 s (40 atoms, 64 k-points, 2 steps) to 53 s (50 atoms, 40 k-points, 5 steps) on 16 vCPUs (AMD EPYC), summing to 1.9 min.", "r²SCAN single point, 7 runs: from 14 s (30 atoms, 15 k-points, cell with vacuum) to 1.9 min (50 atoms, 88 k-points, cell with vacuum) on 16 vCPUs (AMD EPYC), summing to 5.2 min.", "r²SCAN single point, 3 runs: from 9 s (10 atoms, 105 k-points) to 12 s (30 atoms, 9 k-points, cell with vacuum) on 4 vCPUs (AMD EPYC), summing to 32 s.", "HSE06 single point with band energies (10 atoms, 81 k-points, bands at 2 k-points): 16 s on 16 vCPUs (Intel Xeon).", "r²SCAN single point with band energies, 2 runs: 3 s (10 atoms, 81 k-points, bands at 1 k-point) and 81 s (50 atoms, 20 k-points, bands at 38 k-points, cell with vacuum) on 4 vCPUs.", "HSE06 single point, 3 runs (30 atoms, cell with vacuum): from 22 s (9 k-points) to 66 s (15 k-points) on 16 vCPUs (AMD EPYC), summing to 2.1 min.", "Together these used 5.0 vCPU-hours and 3 s of an H100.", "These runs were for 4 cuts of its faces together."]}}